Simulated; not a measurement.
{"formula": "LaPtO3", "space_group": "P2_1/m", "property": "plasma frequency and Fermi velocity", "method": {"name": "r²SCAN", "program": "The DFT code and BoltzTraP2 26.3.1", "known_error": "In our tests on 28 metals, its plasma frequencies missed the measured ones by 13% in the median and were mostly too high, most of all in the magnets Fe and FeSn, at 1.7 and 2.6 times the measured."}, "notes": ["BoltzTraP2 interpolated the bands from 1025 irreducible k-points. The sums over the Fermi surface are at 300 K, without spin–orbit coupling. The plasma frequency is Drude's, unscreened. All electrons are taken to have one mean free path λ, which isn't calculated. Correlations that make electrons heavier are left out.", "These are the figures of the magnetic order that is given, and can change much with that order.", "The remaining notes are on the crystal's structure and ground state.", "Without a U, r²SCAN can turn an insulating oxide or halide with moments into a metal.", "The magnetic orders were compared without spin–orbit coupling, which is strong on Pt, and can change which is lowest.", "r²SCAN can give a metal moments that are too large, or that the real one lacks, and can choose the wrong order."], "caution": "Some of these results are doubtful; see the notes after them.", "structure": {"cell": {"a": 3.819, "b": 6.976, "c": 5.455, "beta": 92.09}, "sites": [["La", "2e", 0.2745, 0.25, 0.5201], ["Pt", "2a", 0, 0, 0], ["O", "2e", 0.8556, 0.25, 0.144], ["O", "4f", 0.2329, 0.5572, 0.3169]], "relaxed_in": "r²SCAN", "starting_structure": "a calculated one from the Alexandria database"}, "values": {"plasma_frequency_eV": 1.19, "rms_fermi_velocity_1e5_m_per_s": 1.91, "resistivity_times_mean_free_path_1e-16_ohm_m2": 68.9, "lowest_plasma_frequency_eV": 0.76, "highest_plasma_frequency_eV": 1.6, "resistivity_times_mean_free_path_along_best_axis_1e-16_ohm_m2": 40.8, "resistivity_times_mean_free_path_along_worst_axis_1e-16_ohm_m2": 141, "spin_polarisation_of_current_percent": -97}, "ground_state": {"method": "r²SCAN", "program": "dft", "energy_above_hull_meV_per_atom": 102, "magnetic_order": "ferromagnetic", "kind_of_order_is_decided_in_this_method": false}, "notes_on_the_results": {"notes": ["The plasma frequency is 1.60 eV at 10° from [101], 1.06 along b and 0.76 at 24° from a, with a root mean square of 1.19.", "The resistivity times λ is 40.8 × 10⁻¹⁶ Ω m² at 9° from [101], 83.6 along b and 141 at 24° from a, with a harmonic mean of 68.9.", "The mean plasma frequency is 0.14 eV for the majority spin and 1.18 eV for the minority spin, which add in squares. In these sums the two spins have 0.01 and 0.21 states per eV and atom, with root-mean-square velocities of 1.00 and 1.95 × 10⁵ m/s. With one relaxation time, the current's spin polarisation is 97%, in favour of the minority spin.", "In this method it has few carriers, whose number rests on a slight overlap of the bands, so these figures are only rough.", "The remaining notes are on the crystal's structure and ground state.", "Another structure of this formula, one from Alexandria in space group Pbcm, lies 48 meV per atom below the crystal.", "The magnetic order is undecided, since the lowest states are too close to rank with confidence.", "Spin–orbit coupling takes the ground state's density of states at the Fermi level from 0.23 to 0.37 per eV per atom."]}, "run_times": {"this_property": ["r²SCAN single point with band energies, 6 runs (10 atoms, 720 k-points, spin-polarised): from 47 s (bands at 320 k-points) to 96 s (bands at 165 k-points) on 16 vCPUs (Intel Xeon), summing to 6.5 min.", "BoltzTraP2, band interpolation and Boltzmann transport, 3 runs (10 atoms, 8 bands): from 3 s (165 irreducible k-points) to 6 s (1,025 irreducible k-points) on 4 vCPUs (AMD EPYC), summing to 13 s.", "Together these used 1.8 vCPU-hours."]}}